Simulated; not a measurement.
{"formula": "FeAlCrO4", "space_group": "C2/c", "property": "magnetic ground state among collinear orders", "method": {"name": "r²SCAN+U (U = 2.5 eV on Fe and 1 eV on Cr)", "program": "dft", "known_error": "On oxides and halides with a U in our tests, it told rightly whether a magnet has a net moment or is an antiferromagnet in 158 of 184, missed measured ordered moments by 0.3 μB on average, and gave an order to 10 of 11 that really have none. Its competing phases and elements may have used one too. Put on one zero, their energies agreed within 0.13 meV per atom in nine of ten, but about one magnetic run in fifty ended in another state."}, "notes": ["The moments are spins alone, and a site's is that within a sphere whose radius is about 0.4 of its atom's shortest bond.", "A label such as O2 counts that element's sites, in the structure's order.", "In our tests on oxides, the gap in r²SCAN with a U missed measured ones by 0.5 eV on average, and was about as often too wide as too narrow.", "With a U, an order of the d orbitals can distort a crystal far more than it really does."], "caution": "Some of these results are doubtful; see the notes after them.", "values": {"magnetic_order": "ferrimagnetic", "kind_of_order_is_decided_in_this_method": true, "net_moment_μB_per_formula_unit": 1.0, "magnetisation_T": 0.16, "site_moments_μB": {"Fe": 3.32, "Cr": -2.44, "O2": 0.04, "O1": 0.03}, "list_of_orders": [{"order": "the ground state's order (spins opposed in none of the Cr–Cr pairs at 2.98 Å, all of the Cr–Fe pairs at 3.37 Å, all at 3.41 Å and all at 3.46 Å)", "energy_meV_per_magnetic_atom": -29}, {"order": "spins opposed in none of the Cr–Cr pairs at 2.98 Å, all of the Cr–Fe pairs at 3.37 Å, half at 3.41 Å and half at 3.46 Å", "energy_meV_per_magnetic_atom": -24}, {"order": "spins opposed in half of the Cr–Cr pairs at 2.98 Å, 3/4 of the Cr–Fe pairs at 3.37 Å, 3/4 at 3.41 Å and 3/4 at 3.46 Å", "energy_meV_per_magnetic_atom": -23}, {"order": "spins opposed in all of the Cr–Cr pairs at 2.98 Å, half of the Cr–Fe pairs at 3.37 Å, half at 3.41 Å and half at 3.46 Å", "energy_meV_per_magnetic_atom": -19.1}, {"order": "parallel spins", "energy_meV_per_magnetic_atom": 0}]}, "structure": {"cell": {"a": 8.212, "b": 8.219, "c": 5.785, "beta": 133.56}, "sites": [["Fe", "4e", 0, 0.3827, 0.25], ["Al", "4a", 0, 0, 0], ["Cr", "4c", 0.25, 0.25, 0], ["O", "8f", 0.004, 0.2309, 0.5265], ["O", "8f", 0.2136, 0.008, 0.9598]], "relaxed_in": "r²SCAN+U (U = 2.5 eV on Fe and 1 eV on Cr)", "starting_structure": "a calculated one from the Materials Project"}, "ground_state": {"method": "r²SCAN+U", "program": "dft", "energy_above_hull_meV_per_atom": 0}, "notes_on_the_results": {"notes": ["By their coarse meshes of k-points, the list's energies can be several meV off.", "The crystal's relaxation began in space group Imma with 14 atoms in the primitive cell, and didn't keep that symmetry.", "Spins are parallel out to 2.98 Å, and opposed in all of the Cr–Fe pairs at 3.37 Å and in all at 3.40 Å.", "This is the lowest state found from 14 collinear starts. The list's distances and energies, per Fe or Cr atom, are from rougher runs with fewer k-points, on the structure relaxed from parallel spins. With the two compared states relaxed and with the full k-points, this state lies 30 meV per Fe or Cr atom below parallel spins. The list leaves out further states, from −23 up.", "The electrons with a U may settle in several states, and this is the lowest that a search found in this cell. The orbitals with a U have less symmetry than the starting structure, and the atoms were free to follow. A run that starts from free atoms' orbitals, with high parallel spins, ends instead in another insulating state. That lies 2 meV per atom above the lowest state that a search of the orbitals finds, with both on a starting guess that a learned potential had relaxed and DFT hadn't."]}}